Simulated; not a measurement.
{"formula": "C14H14Cl2CuN2", "space_group": "P-1", "property": "magnetic ground state among collinear orders", "method": {"name": "r²SCAN+rVV10", "program": "dft", "known_error": "On insulators without a U in our tests, it told rightly whether a magnet has a net moment or is an antiferromagnet in 124 of 135, missed measured ordered moments by 0.4 μB on average, and gave an order to 9 of 22 that really have none. Its competing phases and elements may have used any of our builds. Put on one zero, their energies agreed within 0.13 meV per atom in nine of ten, but about one magnetic run in fifty ended in another state."}, "notes": ["The moments are spins alone, and a site's is that within a sphere whose radius is about 0.4 of its atom's shortest bond.", "A label such as N1 counts that element's sites, in the structure's order.", "r²SCAN binds monovalent Cu in halides too weakly against divalent Cu and the metal, by 0.3 to 0.5 eV for each Cu atom in our tests against measurement. So it makes the real CuCl, CuBr and CuI unstable, and halides with less Cu too stable.", "Without a U, the gap in r²SCAN+rVV10 of a compound with moments on an open d shell can be several times too narrow."], "caution": "Some of these results are doubtful; see the notes after them.", "structure": {"cell": {"a": 8.077, "b": 9.547, "c": 9.757, "alpha": 66.47, "beta": 88.61, "gamma": 81.31}, "sites": [["N", "2i", 0.0369, 0.2935, 0.2651], ["N", "2i", 0.201, 0.0125, 0.3553], ["H", "2i", -0.0068, 0.6603, 0.3988], ["H", "2i", 0.0747, 0.8021, 0.0179], ["H", "2i", 0.1791, 0.0773, 0.6791], ["H", "2i", 0.159, -0.0016, 0.0538], ["H", "2i", 0.1829, 0.7875, 0.7577], ["H", "2i", 0.1996, 0.5264, 0.134], ["H", "2i", 0.2887, 0.59, 0.7268], ["H", "2i", 0.3023, 0.6326, 0.4469], ["H", "2i", 0.307, 0.0279, 0.9115], ["H", "2i", 0.3543, 0.0529, 0.0736], ["H", "2i", 0.4256, 0.8654, 0.4203], ["H", "2i", 0.4849, 0.2178, 0.7892], ["H", "2i", 0.4751, 0.7499, 0.05], ["H", "2i", 0.4778, 0.5973, 0.2304], ["Cu", "2i", 0.2769, 0.2065, 0.3334], ["C", "2i", 0.0052, 0.2844, 0.9268], ["C", "2i", 0.0362, 0.5503, 0.7913], ["C", "2i", 0.0344, 0.0299, 0.3263], ["C", "2i", 0.0447, 0.0948, 0.6585], ["C", "2i", 0.0504, 0.8127, 0.7249], ["C", "2i", 0.0519, 0.7595, 0.3854], ["C", "2i", 0.0663, 0.5613, 0.1386], ["C", "2i", 0.1768, 0.2373, 0.9228], ["C", "2i", 0.2082, 0.5046, 0.784], ["C", "2i", 0.2227, 0.7436, 0.4136], ["C", "2i", 0.2521, 0.0703, 0.9942], ["C", "2i", 0.2795, 0.3499, 0.8486], ["C", "2i", 0.293, 0.8733, 0.3984], ["C", "2i", 0.4633, 0.3034, 0.8384], ["Cl", "2i", 0.3249, 0.3563, 0.4467], ["Cl", "2i", 0.4652, 0.8547, 0.7311]], "relaxed_in": "r²SCAN+rVV10", "starting_structure": "a measured one from the Crystallography Open Database"}, "values": {"magnetic_order": "antiferromagnetic", "kind_of_order_is_decided_in_this_method": true, "net_moment_μB_per_formula_unit": 0.0, "site_moments_μB": {"N1": [0.05, -0.05], "N2": [0.05, -0.05], "Cu": [0.59, -0.59], "Cl1": [0.08, -0.08], "Cl2": [0.08, -0.08]}, "list_of_orders": [{"order": "the ground state's order (spins opposed in none of the Cu–Cu pairs at 5.01 Å, all at 6.37 Å, none at 7.65 Å and none at 8.26 Å)", "energy_meV_per_magnetic_atom": -1.7}, {"order": "spins opposed in none of the Cu–Cu pairs at 5.01 Å, all at 6.37 Å, all at 7.65 Å and none at 8.26 Å", "energy_meV_per_magnetic_atom": -1.7}, {"order": "spins opposed in all of the Cu–Cu pairs at 5.01 Å, none at 6.37 Å, none at 7.65 Å and all at 8.26 Å", "energy_meV_per_magnetic_atom": -1.7}, {"order": "spins opposed in all of the Cu–Cu pairs at 5.01 Å, none at 6.37 Å, all at 7.65 Å and all at 8.26 Å", "energy_meV_per_magnetic_atom": -1.7}, {"order": "parallel spins", "energy_meV_per_magnetic_atom": 0}]}, "ground_state": {"method": "r²SCAN+rVV10", "program": "dft", "energy_above_hull_meV_per_atom": 206}, "notes_on_the_results": {"notes": ["By their coarse meshes of k-points, the list's energies can be several meV off.", "Spins are parallel out to 5.01 Å, and opposed in all of the Cu–Cu pairs at 6.37 Å and in none at 7.65 Å. The spins form alternating (110) layers, 6.4 Å apart.", "This is the lowest state found from 17 collinear starts. The list's distances and energies, per Cu, are from rougher runs with fewer k-points, on the structure relaxed from parallel spins. With the full k-points, and relaxed only where that promised a gain, this state lies 1.5 meV per Cu below parallel spins. Relaxing this order promised next to no gain, so its structure is the one to which the parallel start relaxed. The list leaves out further states, from −1.4 up."]}}